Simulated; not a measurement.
{"material": "amorphous Si₀.₈Sn₀.₂O₂ on 4H-SiC", "family": "amorphous insulators on GaN and silicon carbide", "design": {"channel": "4H-SiC", "host": "Si", "guest": "Sn", "share": 0.2, "nitrogen": 0}, "what": "one periodic stack of amorphous Si₀.₈Sn₀.₂O₂ and 4H-SiC(0001), with two interfaces", "formula": "Sn7C120H24O82Si148", "method": "Quenched from the melt with the learned potential PET-MAD, and partly relaxed in r²SCAN with the channel's inner planes held. The barriers use this stack's line-up, HSE06 edges for the channel, and dielectric-dependent PBE0 edges for the vibrating glass. The channel is two mirrored halves, whose backs are capped with hydrogen and face each other across a gap.", "check_against_measurements": {"summary": "Barriers for holes were compared with 18 photoemission values from three groups, mostly of simple oxides on GaN. A change of insulator within one group's values was 0.63 eV off, against 1.03 eV for predicting no change, but among the metal oxides alone it was hardly better than predicting no change. Barriers for electrons failed the same check (1.6 eV off, no better than no change), and oxynitrides, the interface's own dipole and the other properties are unchecked.", "properties": {"barrier for holes": {"bar": "missed, with an error in a change of 0.63 eV, where 0.5 was allowed and predicting no change gives 1.03", "least_change_taken_as_resolved": "0.65 eV"}}, "failed": {"barrier for electrons": "an error in a change of 1.63 eV, against a bar of 0.50 and 1.60 for predicting no change"}}, "known_limit": "Against 12 measured cases on GaN and SiC, ten of this method's conduction edges were within about 0.8 eV, as often high as low. MgO's was about 3 eV too low, and that of an oxide of Al and Ti 1.5 eV too high. So a change in the barrier for electrons between insulators was no better than predicting none.", "caveats": ["By our own rule, a cell is partly crystallised if its cations' strongest Bragg peak is over half a perfect crystal's. Glassy ones have 0.15 to 0.4 of it, and some lie between.", "The hybrid's gaps of these glasses can miss those of real films by about 2 eV either way. Silica's is 9.9 eV against a measured 8.9 (Afanas'ev and Stesmans, 2000), and MgO's barriers on GaN are 2.3 eV for holes and 0.1 for electrons, against a measured 1.2 and 2.8 (Supardan and colleagues, 2019)."], "against_photoemission": "This very pair wasn't compared. In the check's SiO₂ on 4H-SiC, the insulator's conduction edge over the channel's valence edge is 0.13 eV above one group's measured value, and the barrier for holes is 0.88 eV above one group's measured value. This design may miss by another amount.", "quench_ps": 13.8, "partly_crystallised": false, "strongest_bragg_peak_of_the_cations": 0.249, "barriers_ev": {"electrons": 0.598, "holes": 3.603}, "r2scan_gap_at_one_k_point_ev": 1.743, "largest_force_left_ev_angstrom": 0.721, "structure_from_learned_potential": {"lattice_angstrom": [[9.228, 5.328, 0.0], [-9.228, 5.328, 0.0], [0.0, 0.0, 46.265]], "sites_fractional": [["Si", 0.9972, 0.5037, 0.5939], ["Si", 0.1589, 0.8324, 0.5928], ["Si", 0.9997, 0.004, 0.5933], ["Si", 0.1644, 0.3356, 0.5941], ["Si", 0.3369, 0.6765, 0.5942], ["Si", 0.3316, 0.1703, 0.5923], ["Si", 0.4985, 0.498, 0.5924], ["Si", 0.6678, 0.8322, 0.5914], ["Si", 0.4969, 0.0025, 0.592], ["Si", 0.662, 0.3345, 0.5928], ["Si", 0.8304, 0.6676, 0.5907], ["Si", 0.832, 0.1666, 0.5937], ["C", 0.1665, 0.6684, 0.5794], ["C", 0.3278, 1.0, 0.5792], ["C", 0.1662, 0.1704, 0.5786], ["C", 0.3334, 0.5054, 0.5805], ["C", 0.5017, 0.8373, 0.5784], ["C", 0.4978, 0.3334, 0.5773], ["C", 0.6634, 0.6641, 0.5777], ["C", 0.8323, 0.001, 0.5784], ["C", 0.665, 0.1687, 0.5794], ["C", 0.8305, 0.499, 0.5784], ["C", 0.9972, 0.836, 0.5779], ["C", 0.998, 0.3368, 0.5797], ["Si", 0.1667, 0.6665, 0.5386], ["Si", 0.3317, 0.9998, 0.5384], ["Si", 0.1665, 0.1674, 0.5384], ["Si", 0.333, 0.501, 0.539], ["Si", 0.5002, 0.8339, 0.5381], ["Si", 0.4996, 0.3334, 0.5377], ["Si", 0.666, 0.6658, 0.5377], ["Si", 0.8334, 0.0004, 0.5383], ["Si", 0.6667, 0.1672, 0.5385], ["Si", 0.8328, 0.4992, 0.5381], ["Si", 0.9998, 0.8343, 0.5379], ["Si", 0.9996, 0.3342, 0.5389], ["C", 0.1667, 0.5, 0.5244], ["C", 0.3333, 0.8333, 0.5244], ["C", 0.1667, 1.0, 0.5244], ["C", 0.3333, 0.3333, 0.5244], ["C", 0.5, 0.6667, 0.5244], ["C", 0.5, 0.1667, 0.5244], ["C", 0.6667, 0.5, 0.5244], ["C", 0.8333, 0.8333, 0.5244], ["C", 0.6667, 1.0, 0.5244], ["C", 0.8333, 0.3333, 0.5244], ["C", 0.0, 0.6667, 0.5244], ["C", 0.0, 0.1667, 0.5244], ["Si", 0.1667, 0.5, 0.4835], ["Si", 0.3333, 0.8333, 0.4835], ["Si", 0.1667, 1.0, 0.4835], ["Si", 0.3333, 0.3333, 0.4835], ["Si", 0.5, 0.6667, 0.4835], ["Si", 0.5, 0.1667, 0.4835], ["Si", 0.6667, 0.5, 0.4835], ["Si", 0.8333, 0.8333, 0.4835], ["Si", 0.6667, 1.0, 0.4835], ["Si", 0.8333, 0.3333, 0.4835], ["Si", 0.0, 0.6667, 0.4835], ["Si", 0.0, 0.1667, 0.4835], ["C", 0.1667, 0.6667, 0.4699], ["C", 0.3333, 0.0, 0.4699], ["C", 0.1667, 0.1667, 0.4699], ["C", 0.3333, 0.5, 0.4699], ["C", 0.5, 0.8333, 0.4699], ["C", 0.5, 0.3333, 0.4699], ["C", 0.6667, 0.6667, 0.4699], ["C", 0.8333, 0.0, 0.4699], ["C", 0.6667, 0.1667, 0.4699], ["C", 0.8333, 0.5, 0.4699], ["C", 0.0, 0.8333, 0.4699], ["C", 0.0, 0.3333, 0.4699], ["Si", 0.1667, 0.6667, 0.4291], ["Si", 0.3333, 0.0, 0.4291], ["Si", 0.1667, 0.1667, 0.4291], ["Si", 0.3333, 0.5, 0.4291], ["Si", 0.5, 0.8333, 0.4291], ["Si", 0.5, 0.3333, 0.4291], ["Si", 0.6667, 0.6667, 0.4291], ["Si", 0.8333, 0.0, 0.4291], ["Si", 0.6667, 0.1667, 0.4291], ["Si", 0.8333, 0.5, 0.4291], ["Si", 0.0, 0.8333, 0.4291], ["Si", 0.0, 0.3333, 0.4291], ["C", 1.0, 0.5, 0.4156], ["C", 0.1667, 0.8333, 0.4156], ["C", 0.0, 0.0, 0.4156], ["C", 0.1667, 0.3333, 0.4156], ["C", 0.3333, 0.6667, 0.4156], ["C", 0.3333, 0.1667, 0.4156], ["C", 0.5, 0.5, 0.4156], ["C", 0.6667, 0.8333, 0.4156], ["C", 0.5, 1.0, 0.4156], ["C", 0.6667, 0.3333, 0.4156], ["C", 0.8333, 0.6667, 0.4156], ["C", 0.8333, 0.1667, 0.4156], ["Si", 1.0, 0.5, 0.3746], ["Si", 0.1667, 0.8333, 0.3746], ["Si", 0.0, 0.0, 0.3746], ["Si", 0.1667, 0.3333, 0.3746], ["Si", 0.3333, 0.6667, 0.3746], ["Si", 0.3333, 0.1667, 0.3746], ["Si", 0.5, 0.5, 0.3746], ["Si", 0.6667, 0.8333, 0.3746], ["Si", 0.5, 1.0, 0.3746], ["Si", 0.6667, 0.3333, 0.3746], ["Si", 0.8333, 0.6667, 0.3746], ["Si", 0.8333, 0.1667, 0.3746], ["C", 0.1667, 0.6667, 0.361], ["C", 0.3333, 0.0, 0.361], ["C", 0.1667, 0.1667, 0.361], ["C", 0.3333, 0.5, 0.361], ["C", 0.5, 0.8333, 0.361], ["C", 0.5, 0.3333, 0.361], ["C", 0.6667, 0.6667, 0.361], ["C", 0.8333, 0.0, 0.361], ["C", 0.6667, 0.1667, 0.361], ["C", 0.8333, 0.5, 0.361], ["C", 0.0, 0.8333, 0.361], ["C", 0.0, 0.3333, 0.361], ["H", 0.1667, 0.6667, 0.3379], ["H", 0.3333, 0.0, 0.3379], ["H", 0.1667, 0.1667, 0.3379], ["H", 0.3333, 0.5, 0.3379], ["H", 0.5, 0.8333, 0.3379], ["H", 0.5, 0.3333, 0.3379], ["H", 0.6667, 0.6667, 0.3379], ["H", 0.8333, 0.0, 0.3379], ["H", 0.6667, 0.1667, 0.3379], ["H", 0.8333, 0.5, 0.3379], ["H", 0.0, 0.8333, 0.3379], ["H", 0.0, 0.3333, 0.3379], ["Si", 0.0072, 0.5097, 0.9986], ["Si", 0.1643, 0.8371, 0.0009], ["Si", 0.9971, 0.0002, 0.0011], ["Si", 0.1671, 0.3342, 0.0066], ["Si", 0.3317, 0.6683, 0.0007], ["Si", 0.3436, 0.1654, 0.9975], ["Si", 0.5019, 0.4988, 0.9996], ["Si", 0.6612, 0.831, 0.9978], ["Si", 0.4957, 0.9909, 0.9983], ["Si", 0.6701, 0.3387, 0.0013], ["Si", 0.8357, 0.6703, 0.0017], ["Si", 0.8235, 0.1709, 0.9961], ["C", 0.1672, 0.6709, 0.0143], ["C", 0.334, 0.9996, 0.0134], ["C", 0.1713, 0.1679, 0.0118], ["C", 0.3339, 0.5001, 0.0138], ["C", 0.4993, 0.8305, 0.0145], ["C", 0.5006, 0.3336, 0.0137], ["C", 0.6657, 0.6669, 0.0133], ["C", 0.8296, 0.0046, 0.0112], ["C", 0.662, 0.1656, 0.013], ["C", 0.839, 0.5039, 0.0141], ["C", 0.9995, 0.8373, 0.016], ["C", 0.9981, 0.3345, 0.0114], ["Si", 0.1665, 0.668, 0.0545], ["Si", 0.3341, 0.0002, 0.054], ["Si", 0.1682, 0.1662, 0.0545], ["Si", 0.3343, 0.5007, 0.0551], ["Si", 0.5001, 0.8333, 0.0543], ["Si", 0.5001, 0.3329, 0.0543], ["Si", 0.6664, 0.667, 0.0541], ["Si", 0.8312, 0.0005, 0.0532], ["Si", 0.6654, 0.1653, 0.0537], ["Si", 0.8349, 0.5011, 0.0545], ["Si", 0.9997, 0.8336, 0.0553], ["Si", 0.9984, 0.3332, 0.0542], ["C", 0.1667, 0.5, 0.0679], ["C", 0.3333, 0.8333, 0.0679], ["C", 0.1667, 1.0, 0.0679], ["C", 0.3333, 0.3333, 0.0679], ["C", 0.5, 0.6667, 0.0679], ["C", 0.5, 0.1667, 0.0679], ["C", 0.6667, 0.5, 0.0679], ["C", 0.8333, 0.8333, 0.0679], ["C", 0.6667, 1.0, 0.0679], ["C", 0.8333, 0.3333, 0.0679], ["C", 0.0, 0.6667, 0.0679], ["C", 0.0, 0.1667, 0.0679], ["Si", 0.1667, 0.5, 0.1088], ["Si", 0.3333, 0.8333, 0.1088], ["Si", 0.1667, 1.0, 0.1088], ["Si", 0.3333, 0.3333, 0.1088], ["Si", 0.5, 0.6667, 0.1088], ["Si", 0.5, 0.1667, 0.1088], ["Si", 0.6667, 0.5, 0.1088], ["Si", 0.8333, 0.8333, 0.1088], ["Si", 0.6667, 1.0, 0.1088], ["Si", 0.8333, 0.3333, 0.1088], ["Si", 0.0, 0.6667, 0.1088], ["Si", 0.0, 0.1667, 0.1088], ["C", 0.1667, 0.6667, 0.1225], ["C", 0.3333, 0.0, 0.1225], ["C", 0.1667, 0.1667, 0.1225], ["C", 0.3333, 0.5, 0.1225], ["C", 0.5, 0.8333, 0.1225], ["C", 0.5, 0.3333, 0.1225], ["C", 0.6667, 0.6667, 0.1225], ["C", 0.8333, 0.0, 0.1225], ["C", 0.6667, 0.1667, 0.1225], ["C", 0.8333, 0.5, 0.1225], ["C", 0.0, 0.8333, 0.1225], ["C", 0.0, 0.3333, 0.1225], ["Si", 0.1667, 0.6667, 0.1633], ["Si", 0.3333, 0.0, 0.1633], ["Si", 0.1667, 0.1667, 0.1633], ["Si", 0.3333, 0.5, 0.1633], ["Si", 0.5, 0.8333, 0.1633], ["Si", 0.5, 0.3333, 0.1633], ["Si", 0.6667, 0.6667, 0.1633], ["Si", 0.8333, 0.0, 0.1633], ["Si", 0.6667, 0.1667, 0.1633], ["Si", 0.8333, 0.5, 0.1633], ["Si", 0.0, 0.8333, 0.1633], ["Si", 0.0, 0.3333, 0.1633], ["C", 1.0, 0.5, 0.1768], ["C", 0.1667, 0.8333, 0.1768], ["C", 0.0, 0.0, 0.1768], ["C", 0.1667, 0.3333, 0.1768], ["C", 0.3333, 0.6667, 0.1768], ["C", 0.3333, 0.1667, 0.1768], ["C", 0.5, 0.5, 0.1768], ["C", 0.6667, 0.8333, 0.1768], ["C", 0.5, 1.0, 0.1768], ["C", 0.6667, 0.3333, 0.1768], ["C", 0.8333, 0.6667, 0.1768], ["C", 0.8333, 0.1667, 0.1768], ["Si", 1.0, 0.5, 0.2177], ["Si", 0.1667, 0.8333, 0.2177], ["Si", 0.0, 0.0, 0.2177], ["Si", 0.1667, 0.3333, 0.2177], ["Si", 0.3333, 0.6667, 0.2177], ["Si", 0.3333, 0.1667, 0.2177], ["Si", 0.5, 0.5, 0.2177], ["Si", 0.6667, 0.8333, 0.2177], ["Si", 0.5, 1.0, 0.2177], ["Si", 0.6667, 0.3333, 0.2177], ["Si", 0.8333, 0.6667, 0.2177], ["Si", 0.8333, 0.1667, 0.2177], ["C", 0.1667, 0.6667, 0.2313], ["C", 0.3333, 0.0, 0.2313], ["C", 0.1667, 0.1667, 0.2313], ["C", 0.3333, 0.5, 0.2313], ["C", 0.5, 0.8333, 0.2313], ["C", 0.5, 0.3333, 0.2313], ["C", 0.6667, 0.6667, 0.2313], ["C", 0.8333, 0.0, 0.2313], ["C", 0.6667, 0.1667, 0.2313], ["C", 0.8333, 0.5, 0.2313], ["C", 0.0, 0.8333, 0.2313], ["C", 0.0, 0.3333, 0.2313], ["H", 0.1667, 0.6667, 0.2544], ["H", 0.3333, 0.0, 0.2544], ["H", 0.1667, 0.1667, 0.2544], ["H", 0.3333, 0.5, 0.2544], ["H", 0.5, 0.8333, 0.2544], ["H", 0.5, 0.3333, 0.2544], ["H", 0.6667, 0.6667, 0.2544], ["H", 0.8333, 0.0, 0.2544], ["H", 0.6667, 0.1667, 0.2544], ["H", 0.8333, 0.5, 0.2544], ["H", 0.0, 0.8333, 0.2544], ["H", 0.0, 0.3333, 0.2544], ["O", 0.8335, 0.1616, 0.6281], ["Sn", 0.9083, 0.2464, 0.7385], ["O", 0.159, 0.9396, 0.6953], ["O", 0.9903, 0.5309, 0.6288], ["O", 0.6705, 0.5545, 0.9186], ["O", 0.8525, 0.0427, 0.836], ["O", 0.8513, 0.7327, 0.7346], ["Si", 0.7386, 0.2876, 0.9421], ["O", 0.9966, 0.0363, 0.7152], ["Si", 0.6586, 0.8065, 0.6603], ["O", 0.0766, 0.2365, 0.753], ["O", 0.0025, 0.9874, 0.9664], ["Si", 0.0416, 0.5303, 0.9284], ["O", 0.5823, 0.0574, 0.8209], ["O", 0.3192, 0.6506, 0.9666], ["O", 0.4285, 0.0718, 0.7792], ["O", 0.2966, 0.52, 0.8666], ["Si", 0.5038, 0.4899, 0.9299], ["O", 0.0324, 0.5135, 0.8676], ["Si", 0.1309, 0.4433, 0.8785], ["O", 0.3527, 0.1903, 0.6274], ["O", 0.9354, 0.8266, 0.7903], ["O", 0.8681, 0.4104, 0.9225], ["Si", 0.4179, 0.1669, 0.9286], ["O", 0.5573, 0.5339, 0.8675], ["Si", 0.1668, 0.5608, 0.7235], ["O", 0.1408, 0.8413, 0.9661], ["O", 0.1571, 0.7025, 0.7156], ["O", 0.6664, 0.8035, 0.6254], ["O", 0.966, 0.8426, 0.9213], ["O", 0.7977, 0.9243, 0.7596], ["Si", 0.2477, 0.7592, 0.828], ["O", 0.1239, 0.6953, 0.9162], ["O", 0.8072, 0.1999, 0.9614], ["O", 0.5857, 0.1956, 0.9249], ["O", 0.0057, 0.0143, 0.6276], ["O", 0.0305, 0.5218, 0.9641], ["O", 0.582, 0.903, 0.6656], ["O", 0.0175, 0.4166, 0.7137], ["O", 0.3866, 0.4669, 0.7727], ["O", 0.7667, 0.4756, 0.8748], ["Sn", 0.7654, 0.3945, 0.7922], ["Si", 0.9804, 0.8699, 0.8873], ["O", 0.6886, 0.3627, 0.9669], ["O", 0.7458, 0.0725, 0.7212], ["O", 0.3251, 0.8517, 0.6735], ["Sn", 0.9468, 0.8393, 0.6988], ["O", 0.1273, 0.4546, 0.9135], ["Si", 0.4944, 0.3315, 0.6416], ["O", 0.46, 0.5682, 0.82], ["O", 0.3095, 0.02, 0.9111], ["O", 0.8147, 0.8713, 0.6741], ["O", 0.6385, 0.3328, 0.6279], ["O", 0.3112, 0.5748, 0.7082], ["Si", 0.8169, 0.7852, 0.7647], ["Si", 0.9839, 0.7164, 0.8028], ["O", 0.3021, 0.822, 0.8593], ["O", 0.5119, 0.5011, 0.7187], ["Si", 0.1364, 0.1508, 0.7327], ["Si", 0.2504, 0.8482, 0.8957], ["O", 0.7779, 0.0847, 0.8847], ["Si", 0.372, 0.0914, 0.7476], ["O", 0.1821, 0.5847, 0.8215], ["O", 0.1595, 0.334, 0.6284], ["O", 0.0037, 0.028, 0.8806], ["O", 0.1783, 0.5593, 0.7584], ["O", 0.4875, 0.3246, 0.6762], ["O", 0.4867, 0.9629, 0.9642], ["Si", 0.9279, 0.1125, 0.8672], ["O", 0.4944, 0.4858, 0.9652], ["Sn", 0.6547, 0.9799, 0.851], ["O", 0.9252, 0.5832, 0.7797], ["Sn", 0.2986, 0.5724, 0.7903], ["O", 0.4998, 0.4755, 0.6273], ["O", 0.2171, 0.0833, 0.7523], ["O", 0.5429, 0.651, 0.6741], ["O", 0.1286, 0.8104, 0.6276], ["O", 0.4787, 0.9964, 0.6267], ["O", 0.3859, 0.8079, 0.8036], ["Si", 0.4821, 0.6269, 0.7069], ["O", 0.4184, 0.3181, 0.9191], ["O", 0.6457, 0.8206, 0.963], ["O", 0.8223, 0.3573, 0.8299], ["O", 0.3676, 0.9652, 0.7273], ["O", 0.155, 0.8138, 0.8094], ["Si", 0.4628, 0.6024, 0.8562], ["O", 0.0528, 0.28, 0.8665], ["Si", 0.8881, 0.4935, 0.852], ["Sn", 0.9981, 0.1697, 0.6545], ["O", 0.5837, 0.4015, 0.7984], ["O", 0.6635, 0.6608, 0.7785], ["O", 0.5421, 0.7745, 0.8578], ["O", 0.8405, 0.6666, 0.6254], ["O", 0.915, 0.6351, 0.8332], ["Si", 0.2514, 0.864, 0.7027], ["O", 0.4809, 0.2466, 0.732], ["O", 0.7716, 0.263, 0.7647], ["O", 0.3626, 0.1567, 0.963], ["O", 0.5716, 0.7778, 0.7247], ["O", 0.1138, 0.8536, 0.8772], ["Si", 0.4334, 0.8632, 0.649], ["O", 0.8208, 0.7481, 0.8756], ["O", 0.8571, 0.6921, 0.967], ["O", 0.2613, 0.2634, 0.7101], ["O", 0.5723, 0.9419, 0.7662], ["O", 0.9518, 0.6796, 0.6751], ["Si", 0.7083, 0.5821, 0.8847], ["Si", 0.4965, 0.9775, 0.7918], ["Si", 0.9799, 0.6718, 0.6418], ["O", 0.4573, 0.6055, 0.9194], ["Si", 0.5328, 0.5176, 0.7922], ["O", 0.3999, 0.8425, 0.9063], ["Sn", 0.4692, 0.7842, 0.9394], ["Si", 0.9946, 0.8393, 0.954], ["O", 0.3572, 0.7133, 0.629], ["Si", 0.4355, 0.3333, 0.709], ["Si", 0.6709, 0.9296, 0.7413]]}, "structure_after_r2scan": {"lattice_angstrom": [[9.228, 5.328, 0.0], [-9.228, 5.328, 0.0], [0.0, 0.0, 46.265]], "sites_fractional": [["Si", 0.9973, 0.5001, 0.5931], ["Si", 0.1592, 0.8276, 0.5923], ["Si", 0.0024, 0.997, 0.5918], ["Si", 0.1635, 0.3283, 0.5956], ["Si", 0.3364, 0.6728, 0.5935], ["Si", 0.3352, 0.1677, 0.5924], ["Si", 0.4999, 0.496, 0.5921], ["Si", 0.6675, 0.8299, 0.5901], ["Si", 0.5003, 0.0, 0.5911], ["Si", 0.6661, 0.3327, 0.5913], ["Si", 0.8301, 0.6645, 0.5897], ["Si", 0.8349, 0.1616, 0.595], ["C", 0.1667, 0.6647, 0.5792], ["C", 0.3296, 0.9971, 0.5797], ["C", 0.1679, 0.1671, 0.5793], ["C", 0.3316, 0.4999, 0.5818], ["C", 0.5015, 0.8338, 0.578], ["C", 0.4995, 0.3314, 0.5773], ["C", 0.6633, 0.6623, 0.5776], ["C", 0.8349, 0.9986, 0.5789], ["C", 0.6697, 0.1662, 0.5798], ["C", 0.8323, 0.4977, 0.5778], ["C", 0.9981, 0.8315, 0.5774], ["C", 0.999, 0.3321, 0.5811], ["Si", 0.1667, 0.6661, 0.5383], ["Si", 0.3319, 0.9993, 0.5383], ["Si", 0.1672, 0.1672, 0.5384], ["Si", 0.3323, 0.4996, 0.5391], ["Si", 0.4999, 0.8332, 0.5376], ["Si", 0.4998, 0.333, 0.5374], ["Si", 0.6658, 0.6653, 0.5373], ["Si", 0.8338, 0.0003, 0.5381], ["Si", 0.6681, 0.1668, 0.5384], ["Si", 0.8331, 0.4992, 0.5376], ["Si", 0.0, 0.8335, 0.5374], ["Si", 0.9998, 0.3331, 0.5391], ["C", 0.1667, 0.5, 0.5244], ["C", 0.3333, 0.8333, 0.5244], ["C", 0.1667, 1.0, 0.5244], ["C", 0.3333, 0.3333, 0.5244], ["C", 0.5, 0.6667, 0.5244], ["C", 0.5, 0.1667, 0.5244], ["C", 0.6667, 0.5, 0.5244], ["C", 0.8333, 0.8333, 0.5244], ["C", 0.6667, 1.0, 0.5244], ["C", 0.8333, 0.3333, 0.5244], ["C", 0.0, 0.6667, 0.5244], ["C", 0.0, 0.1667, 0.5244], ["Si", 0.1667, 0.5, 0.4835], ["Si", 0.3333, 0.8333, 0.4835], ["Si", 0.1667, 1.0, 0.4835], ["Si", 0.3333, 0.3333, 0.4835], ["Si", 0.5, 0.6667, 0.4835], ["Si", 0.5, 0.1667, 0.4835], ["Si", 0.6667, 0.5, 0.4835], ["Si", 0.8333, 0.8333, 0.4835], ["Si", 0.6667, 1.0, 0.4835], ["Si", 0.8333, 0.3333, 0.4835], ["Si", 0.0, 0.6667, 0.4835], ["Si", 0.0, 0.1667, 0.4835], ["C", 0.1667, 0.6667, 0.4699], ["C", 0.3333, 0.0, 0.4699], ["C", 0.1667, 0.1667, 0.4699], ["C", 0.3333, 0.5, 0.4699], ["C", 0.5, 0.8333, 0.4699], ["C", 0.5, 0.3333, 0.4699], ["C", 0.6667, 0.6667, 0.4699], ["C", 0.8333, 0.0, 0.4699], ["C", 0.6667, 0.1667, 0.4699], ["C", 0.8333, 0.5, 0.4699], ["C", 0.0, 0.8333, 0.4699], ["C", 0.0, 0.3333, 0.4699], ["Si", 0.1667, 0.6667, 0.4291], ["Si", 0.3333, 0.0, 0.4291], ["Si", 0.1667, 0.1667, 0.4291], ["Si", 0.3333, 0.5, 0.4291], ["Si", 0.5, 0.8333, 0.4291], ["Si", 0.5, 0.3333, 0.4291], ["Si", 0.6667, 0.6667, 0.4291], ["Si", 0.8333, 0.0, 0.4291], ["Si", 0.6667, 0.1667, 0.4291], ["Si", 0.8333, 0.5, 0.4291], ["Si", 0.0, 0.8333, 0.4291], ["Si", 0.0, 0.3333, 0.4291], ["C", 1.0, 0.5, 0.4156], ["C", 0.1667, 0.8333, 0.4156], ["C", 0.0, 0.0, 0.4156], ["C", 0.1667, 0.3333, 0.4156], ["C", 0.3333, 0.6667, 0.4156], ["C", 0.3333, 0.1667, 0.4156], ["C", 0.5, 0.5, 0.4156], ["C", 0.6667, 0.8333, 0.4156], ["C", 0.5, 1.0, 0.4156], ["C", 0.6667, 0.3333, 0.4156], ["C", 0.8333, 0.6667, 0.4156], ["C", 0.8333, 0.1667, 0.4156], ["Si", 1.0, 0.5, 0.3746], ["Si", 0.1667, 0.8333, 0.3746], ["Si", 0.0, 0.0, 0.3746], ["Si", 0.1667, 0.3333, 0.3746], ["Si", 0.3333, 0.6667, 0.3746], ["Si", 0.3333, 0.1667, 0.3746], ["Si", 0.5, 0.5, 0.3746], ["Si", 0.6667, 0.8333, 0.3746], ["Si", 0.5, 1.0, 0.3746], ["Si", 0.6667, 0.3333, 0.3746], ["Si", 0.8333, 0.6667, 0.3746], ["Si", 0.8333, 0.1667, 0.3746], ["C", 0.1667, 0.6667, 0.361], ["C", 0.3333, 0.0, 0.361], ["C", 0.1667, 0.1667, 0.361], ["C", 0.3333, 0.5, 0.361], ["C", 0.5, 0.8333, 0.361], ["C", 0.5, 0.3333, 0.361], ["C", 0.6667, 0.6667, 0.361], ["C", 0.8333, 0.0, 0.361], ["C", 0.6667, 0.1667, 0.361], ["C", 0.8333, 0.5, 0.361], ["C", 0.0, 0.8333, 0.361], ["C", 0.0, 0.3333, 0.361], ["H", 0.1667, 0.6667, 0.3379], ["H", 0.3333, 0.0, 0.3379], ["H", 0.1667, 0.1667, 0.3379], ["H", 0.3333, 0.5, 0.3379], ["H", 0.5, 0.8333, 0.3379], ["H", 0.5, 0.3333, 0.3379], ["H", 0.6667, 0.6667, 0.3379], ["H", 0.8333, 0.0, 0.3379], ["H", 0.6667, 0.1667, 0.3379], ["H", 0.8333, 0.5, 0.3379], ["H", 0.0, 0.8333, 0.3379], ["H", 0.0, 0.3333, 0.3379], ["Si", 0.0043, 0.5043, 0.9989], ["Si", 0.1621, 0.8356, 0.0009], ["Si", 0.9951, 0.9989, 0.0013], ["Si", 0.1656, 0.3325, 0.0065], ["Si", 0.3296, 0.6658, 0.0004], ["Si", 0.341, 0.1648, 0.9994], ["Si", 0.5012, 0.4975, 0.9995], ["Si", 0.6598, 0.8296, 0.9978], ["Si", 0.4928, 0.9883, 0.9982], ["Si", 0.6679, 0.3363, 0.0015], ["Si", 0.8338, 0.6686, 0.0012], ["Si", 0.821, 0.1671, 0.9967], ["C", 0.1652, 0.6686, 0.0137], ["C", 0.332, 0.9973, 0.0136], ["C", 0.1689, 0.166, 0.0124], ["C", 0.3331, 0.4987, 0.0135], ["C", 0.4976, 0.8287, 0.0142], ["C", 0.5001, 0.3335, 0.0141], ["C", 0.6648, 0.6658, 0.013], ["C", 0.828, 0.0023, 0.0114], ["C", 0.6595, 0.1633, 0.013], ["C", 0.8371, 0.5023, 0.0137], ["C", 0.9974, 0.8351, 0.0158], ["C", 0.9958, 0.331, 0.0119], ["Si", 0.1663, 0.6678, 0.0543], ["Si", 0.3339, 0.9994, 0.0541], ["Si", 0.1675, 0.1662, 0.0547], ["Si", 0.3341, 0.5004, 0.0549], ["Si", 0.4997, 0.8329, 0.0542], ["Si", 0.5003, 0.3331, 0.0544], ["Si", 0.6663, 0.6667, 0.0539], ["Si", 0.8308, 1.0, 0.0533], ["Si", 0.6646, 0.1647, 0.0538], ["Si", 0.8348, 0.5012, 0.0543], ["Si", 0.9992, 0.8331, 0.0552], ["Si", 0.9981, 0.3324, 0.0544], ["C", 0.1667, 0.5, 0.0679], ["C", 0.3333, 0.8333, 0.0679], ["C", 0.1667, 1.0, 0.0679], ["C", 0.3333, 0.3333, 0.0679], ["C", 0.5, 0.6667, 0.0679], ["C", 0.5, 0.1667, 0.0679], ["C", 0.6667, 0.5, 0.0679], ["C", 0.8333, 0.8333, 0.0679], ["C", 0.6667, 1.0, 0.0679], ["C", 0.8333, 0.3333, 0.0679], ["C", 0.0, 0.6667, 0.0679], ["C", 0.0, 0.1667, 0.0679], ["Si", 0.1667, 0.5, 0.1088], ["Si", 0.3333, 0.8333, 0.1088], ["Si", 0.1667, 1.0, 0.1088], ["Si", 0.3333, 0.3333, 0.1088], ["Si", 0.5, 0.6667, 0.1088], ["Si", 0.5, 0.1667, 0.1088], ["Si", 0.6667, 0.5, 0.1088], ["Si", 0.8333, 0.8333, 0.1088], ["Si", 0.6667, 1.0, 0.1088], ["Si", 0.8333, 0.3333, 0.1088], ["Si", 0.0, 0.6667, 0.1088], ["Si", 0.0, 0.1667, 0.1088], ["C", 0.1667, 0.6667, 0.1225], ["C", 0.3333, 0.0, 0.1225], ["C", 0.1667, 0.1667, 0.1225], ["C", 0.3333, 0.5, 0.1225], ["C", 0.5, 0.8333, 0.1225], ["C", 0.5, 0.3333, 0.1225], ["C", 0.6667, 0.6667, 0.1225], ["C", 0.8333, 0.0, 0.1225], ["C", 0.6667, 0.1667, 0.1225], ["C", 0.8333, 0.5, 0.1225], ["C", 0.0, 0.8333, 0.1225], ["C", 0.0, 0.3333, 0.1225], ["Si", 0.1667, 0.6667, 0.1633], ["Si", 0.3333, 0.0, 0.1633], ["Si", 0.1667, 0.1667, 0.1633], ["Si", 0.3333, 0.5, 0.1633], ["Si", 0.5, 0.8333, 0.1633], ["Si", 0.5, 0.3333, 0.1633], ["Si", 0.6667, 0.6667, 0.1633], ["Si", 0.8333, 0.0, 0.1633], ["Si", 0.6667, 0.1667, 0.1633], ["Si", 0.8333, 0.5, 0.1633], ["Si", 0.0, 0.8333, 0.1633], ["Si", 0.0, 0.3333, 0.1633], ["C", 1.0, 0.5, 0.1768], ["C", 0.1667, 0.8333, 0.1768], ["C", 0.0, 0.0, 0.1768], ["C", 0.1667, 0.3333, 0.1768], ["C", 0.3333, 0.6667, 0.1768], ["C", 0.3333, 0.1667, 0.1768], ["C", 0.5, 0.5, 0.1768], ["C", 0.6667, 0.8333, 0.1768], ["C", 0.5, 1.0, 0.1768], ["C", 0.6667, 0.3333, 0.1768], ["C", 0.8333, 0.6667, 0.1768], ["C", 0.8333, 0.1667, 0.1768], ["Si", 1.0, 0.5, 0.2177], ["Si", 0.1667, 0.8333, 0.2177], ["Si", 0.0, 0.0, 0.2177], ["Si", 0.1667, 0.3333, 0.2177], ["Si", 0.3333, 0.6667, 0.2177], ["Si", 0.3333, 0.1667, 0.2177], ["Si", 0.5, 0.5, 0.2177], ["Si", 0.6667, 0.8333, 0.2177], ["Si", 0.5, 1.0, 0.2177], ["Si", 0.6667, 0.3333, 0.2177], ["Si", 0.8333, 0.6667, 0.2177], ["Si", 0.8333, 0.1667, 0.2177], ["C", 0.1667, 0.6667, 0.2313], ["C", 0.3333, 0.0, 0.2313], ["C", 0.1667, 0.1667, 0.2313], ["C", 0.3333, 0.5, 0.2313], ["C", 0.5, 0.8333, 0.2313], ["C", 0.5, 0.3333, 0.2313], ["C", 0.6667, 0.6667, 0.2313], ["C", 0.8333, 0.0, 0.2313], ["C", 0.6667, 0.1667, 0.2313], ["C", 0.8333, 0.5, 0.2313], ["C", 0.0, 0.8333, 0.2313], ["C", 0.0, 0.3333, 0.2313], ["H", 0.1667, 0.6667, 0.2544], ["H", 0.3333, 0.0, 0.2544], ["H", 0.1667, 0.1667, 0.2544], ["H", 0.3333, 0.5, 0.2544], ["H", 0.5, 0.8333, 0.2544], ["H", 0.5, 0.3333, 0.2544], ["H", 0.6667, 0.6667, 0.2544], ["H", 0.8333, 0.0, 0.2544], ["H", 0.6667, 0.1667, 0.2544], ["H", 0.8333, 0.5, 0.2544], ["H", 0.0, 0.8333, 0.2544], ["H", 0.0, 0.3333, 0.2544], ["O", 0.8422, 0.1458, 0.6306], ["Sn", 0.9291, 0.2664, 0.7317], ["O", 0.1437, 0.9259, 0.6952], ["O", 0.9854, 0.5209, 0.6285], ["O", 0.6649, 0.5314, 0.9165], ["O", 0.809, 0.0145, 0.834], ["O", 0.8675, 0.7661, 0.7334], ["Si", 0.7297, 0.2749, 0.9426], ["O", 0.0434, 0.1022, 0.6942], ["Si", 0.6634, 0.8137, 0.6587], ["O", 0.0836, 0.2319, 0.7446], ["O", 0.9973, 0.9863, 0.9664], ["Si", 0.0296, 0.5116, 0.929], ["O", 0.5877, 0.0523, 0.8139], ["O", 0.3179, 0.6478, 0.966], ["O", 0.4156, 0.0673, 0.7749], ["O", 0.2826, 0.4804, 0.8638], ["Si", 0.5045, 0.4855, 0.9296], ["O", 0.0393, 0.5075, 0.863], ["Si", 0.1168, 0.419, 0.8763], ["O", 0.3616, 0.191, 0.6279], ["O", 0.9584, 0.8446, 0.7892], ["O", 0.8583, 0.3935, 0.9221], ["Si", 0.4112, 0.1651, 0.9313], ["O", 0.5495, 0.502, 0.8655], ["Si", 0.1913, 0.5585, 0.7175], ["O", 0.137, 0.8422, 0.9661], ["O", 0.1735, 0.6957, 0.7104], ["O", 0.6666, 0.8117, 0.6247], ["O", 0.977, 0.8552, 0.9202], ["O", 0.8168, 0.951, 0.7598], ["Si", 0.2806, 0.7704, 0.8213], ["O", 0.0978, 0.6815, 0.9203], ["O", 0.7989, 0.1888, 0.9618], ["O", 0.5746, 0.1865, 0.9257], ["O", 0.0143, 0.9935, 0.6269], ["O", 0.024, 0.5017, 0.9643], ["O", 0.5643, 0.8814, 0.668], ["O", 0.0534, 0.415, 0.7035], ["O", 0.4186, 0.4992, 0.7655], ["O", 0.7667, 0.4543, 0.8703], ["Sn", 0.7872, 0.4133, 0.7861], ["Si", 0.9792, 0.8557, 0.8855], ["O", 0.685, 0.3558, 0.9669], ["O", 0.7799, 0.0817, 0.7151], ["O", 0.3236, 0.8726, 0.6693], ["Sn", 0.9358, 0.8269, 0.694], ["O", 0.12, 0.4491, 0.9112], ["Si", 0.5084, 0.3338, 0.6402], ["O", 0.4544, 0.5388, 0.8168], ["O", 0.2919, 0.0101, 0.9175], ["O", 0.8288, 0.9039, 0.6711], ["O", 0.6495, 0.3334, 0.6267], ["O", 0.3496, 0.5895, 0.7068], ["Si", 0.8356, 0.8113, 0.7652], ["Si", 0.0011, 0.7285, 0.8014], ["O", 0.3728, 0.8509, 0.849], ["O", 0.556, 0.5156, 0.7187], ["Si", 0.1612, 0.1797, 0.7213], ["Si", 0.2268, 0.8405, 0.9059], ["O", 0.735, 0.0389, 0.8831], ["Si", 0.3713, 0.0927, 0.7428], ["O", 0.2059, 0.593, 0.8171], ["O", 0.1518, 0.31, 0.6312], ["O", 0.9797, 0.9991, 0.8746], ["O", 0.1724, 0.5319, 0.7525], ["O", 0.5226, 0.3366, 0.6748], ["O", 0.4791, 0.9566, 0.9639], ["Si", 0.8873, 0.0778, 0.8649], ["O", 0.4997, 0.4872, 0.9649], ["Sn", 0.6021, 0.9423, 0.8488], ["O", 0.9493, 0.6052, 0.7762], ["Sn", 0.3069, 0.574, 0.7843], ["O", 0.5054, 0.4755, 0.6273], ["O", 0.2175, 0.0914, 0.7416], ["O", 0.5891, 0.6593, 0.6749], ["O", 0.1239, 0.8003, 0.6273], ["O", 0.4976, 0.9966, 0.6262], ["O", 0.3939, 0.8061, 0.7914], ["Si", 0.52, 0.638, 0.7071], ["O", 0.4087, 0.3114, 0.9201], ["O", 0.6455, 0.822, 0.9628], ["O", 0.8371, 0.3629, 0.8229], ["O", 0.3654, 0.9634, 0.7235], ["O", 0.1712, 0.8207, 0.8091], ["Si", 0.4522, 0.5675, 0.8533], ["O", 0.0115, 0.2504, 0.868], ["Si", 0.8945, 0.489, 0.8476], ["Sn", 0.9994, 0.1325, 0.6522], ["O", 0.6018, 0.4124, 0.7904], ["O", 0.6854, 0.6848, 0.7796], ["O", 0.5451, 0.7386, 0.8557], ["O", 0.8373, 0.6628, 0.6249], ["O", 0.9227, 0.6365, 0.8304], ["Si", 0.2494, 0.8612, 0.6995], ["O", 0.4939, 0.2481, 0.7296], ["O", 0.7979, 0.2965, 0.7555], ["O", 0.3616, 0.1605, 0.9651], ["O", 0.6048, 0.7894, 0.7245], ["O", 0.1256, 0.8447, 0.8785], ["Si", 0.4311, 0.8603, 0.6476], ["O", 0.8253, 0.7196, 0.8758], ["O", 0.8547, 0.6927, 0.9662], ["O", 0.3025, 0.3039, 0.705], ["O", 0.5919, 0.983, 0.7572], ["O", 0.94, 0.6646, 0.6739], ["Si", 0.7024, 0.554, 0.8824], ["Si", 0.5041, 0.9863, 0.7847], ["Si", 0.9744, 0.661, 0.6402], ["O", 0.4633, 0.6052, 0.9188], ["Si", 0.5499, 0.5305, 0.7887], ["O", 0.3691, 0.8201, 0.9066], ["Sn", 0.4683, 0.7802, 0.939], ["Si", 0.9914, 0.8409, 0.9535], ["O", 0.3541, 0.7092, 0.6288], ["Si", 0.4722, 0.3507, 0.7068], ["Si", 0.6968, 0.951, 0.7381]]}, "definitions": "The barrier for holes is the channel's valence edge less the insulator's, and that for electrons is the insulator's conduction edge less the channel's. By our own rule, the glass's valence edge passes over one filled level for every 20 anions, which in oxides usually puts it 0.2 to 0.7 eV under the highest, and with nitrogen can put it further. Its conduction edge passes over up to as many empty levels that are spread over fewer than ten atoms.", "run_times": ["r²SCAN and HSE06 on the channel's crystal (8 atoms): 8 s on 16 vCPUs (Intel Xeon).", "melt, quench and vibrations of the glass with PET-MAD, 6 runs (120 atoms): 2,360 to 2,807 s each on 4 vCPUs (AMD EPYC).", "r²SCAN relaxation of the glass in the DFT code, 6 runs (120 atoms): 118 to 1,053 s each on 16 vCPUs (AMD EPYC, Intel Xeon).", "levels of the glass in the DFT code, once with HSE06 and twice with dielectric-dependent PBE0, 6 runs (120 atoms): 264 to 503 s each on 16 vCPUs (AMD EPYC, Intel Xeon).", "melt and quench of the insulator on the channel with PET-MAD, 10 runs (285 atoms): 731 to 1,757 s each on 16 vCPUs (AMD EPYC, Intel Xeon).", "r²SCAN relaxation of the stack in the DFT code, 10 runs (381 atoms): 177 to 493 s each on 16 vCPUs (AMD EPYC, Intel Xeon)."]}